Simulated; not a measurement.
{"formula": "ZnSe", "space_group": "F-43m", "property": "the band gap in LAK, TASK, mTASK or HLE17, semilocal stand-ins for a hybrid", "method": {"name": "a meta-GGA made for gaps, starting from the crystal as relaxed in r²SCAN", "program": "VASP 6.6.1", "settings": {"functional": "mTASK"}, "run_in": "mTASK", "in_general": "Each meta-GGA is self-consistent on the ground state's structure and magnetic order, without spin–orbit coupling. In our tests against measured gaps, mean errors for s–p semiconductors and wide-gap insulators were: TASK +0.1 and −0.5 eV, mTASK +0.4 and +0.5, LAK −0.2 and −2.4, HLE17 −0.3 and −1.7, and r²SCAN −0.6 and −2.5. All were low for oxides with empty d shells, and TASK averaged −0.7 in oxides and fluorides. VASP gives the levels, and our own scripts find the band edges. Any check in GPAW calls Libxc through a wrapper of our own for LAK and HLE17, and makes some of its PAW files afresh."}, "structure": {"cell": {"a": 5.666}, "sites": [["Zn", "4a", 0, 0, 0], ["Se", "4c", 0.25, 0.25, 0.25]], "relaxed_in": "r²SCAN", "starting_structure": "a measured one from the Crystallography Open Database"}, "values": {"band_gap_in_mTASK_in_eV": 2.92, "excess_of_the_least_direct_gap_over_the_band_gap_in_mTASK_in_eV": 0}, "notes_on_the_results": {"notes": ["Band gap in mTASK, by VASP, on the structure that r²SCAN gave: 2.92 eV, direct, at Γ.", "Band gap in r²SCAN itself, by our DFT code in the ground state: 1.86 eV, direct, at Γ."]}, "run_times": {"this_calculation": ["VASP, mTASK ground state and band-edge search (2 atoms, 6×6×6 k-mesh): 42 s on 16 vCPUs (Intel Xeon)."]}}